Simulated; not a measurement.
{"formula": "Ta3Ni2Pt3", "space_group": "Immm", "property": "relaxed structure and formation energy", "method": {"name": "r²SCAN", "program": "dft", "known_error": "On alloys and other crystals with few anions or none in our tests, it missed measured formation enthalpies by 0.05 eV per atom and volumes by 1.5% on average. Its competing phases and elements may have used any of our builds. Put on one zero, their energies agreed within 0.13 meV per atom in nine of ten, but about one magnetic run in fifty ended in another state."}, "notes": ["A learned potential took the relaxation's first steps, and DFT finished it. No distortion of lower symmetry was looked for, except any that an order of spins or orbitals brings, so the crystal may be unstable against one.", "The values with spin–orbit coupling rest on a further run, with no atom moved. All the others leave it out.", "The hull is built from a list of measured and predicted phases of these elements, in the same method. Most of those were relaxed by a learned potential and then loosely by DFT, which in a few left the potential's cell as it was.", "In our tests the cohesive energies of 22 transition metals missed by 0.4 eV per atom on average, and a compound carries its elements' errors in proportion.", "The states at the Fermi level are averaged over about 0.1 eV.", "A label such as Ta1 counts that element's sites, in the structure's order.", "The formation energy is relative to bcc Ta, ferromagnetic fcc Ni and fcc Pt.", "Our list of phases has no other structure of this formula, so none was compared."], "structure": {"cell": {"a": 3.931, "b": 3.964, "c": 15.177}, "sites": [["Ta", "2a", 0, 0, 0], ["Ta", "4j", 0.5, 0, 0.1391], ["Ni", "4i", 0, 0, 0.2505], ["Pt", "2c", 0.5, 0.5, 0], ["Pt", "4j", 0.5, 0, 0.3692]], "relaxed_in": "r²SCAN", "before_relaxation": {"source": "a calculated one from the Alexandria database", "space_group": "Immm", "cell": {"a": 3.972, "b": 4.001, "c": 15.26}, "sites": [["Ta", "2a", 0, 0, 0], ["Ta", "4j", 0.5, 0, 0.1383], ["Ni", "4i", 0, 0, 0.2505], ["Pt", "2c", 0.5, 0.5, 0], ["Pt", "4j", 0.5, 0, 0.3695]]}}, "values": {"formation_energy_eV_per_atom": -0.528, "energy_above_hull_meV_per_atom": 85, "cohesive_energy_eV_per_atom": 6.81, "band_gap_eV": 0.0, "states_at_fermi_level_per_eV_per_atom": 0.8, "unenhanced_sommerfeld_coefficient_mJ_per_K2_per_mol_of_atoms": 1.89, "density_g_per_cm3": 17.49, "volume_Å3_per_atom": 14.78, "magnetic_order": "none", "formation_energy_with_spin_orbit_eV_per_atom": -0.528, "band_gap_with_spin_orbit_eV": 0.0, "states_at_fermi_level_with_spin_orbit_per_eV_per_atom": 0.82, "dimensions_of_bonding": 3, "is_polar": false, "nearest_neighbours_Å": {"Ta–Ni": 2.59, "Ni–Pt": 2.67, "Ta–Pt": 2.79}, "neighbours": {"Ta1": "8 Pt (4 at 2.79 and 4 at 2.81 Å) and 4 Ta at 2.88 Å [cuboctahedron]", "Ta2": "4 Ni (2 at 2.59 and 2 at 2.60 Å), 6 Pt (4 at 2.79 and 2 at 2.90 Å) and 2 Ta at 2.88 Å [cuboctahedron]", "Ni": "4 Ta (2 at 2.59 and 2 at 2.60 Å), 4 Pt (2 at 2.67 and 2 at 2.69 Å) and 4 Ni at 2.79 Å [cuboctahedron]", "Pt1": "8 Ta (4 at 2.79 and 4 at 2.90 Å) and 4 Pt at 2.79 Å [cuboctahedron]", "Pt2": "4 Ni (2 at 2.67 and 2 at 2.69 Å), 2 Pt at 2.79 Å and 6 Ta (4 at 2.79 and 2 at 2.81 Å) [cuboctahedron]"}, "lowest_mixture_of_other_formulas": [{"formula": "TaPt", "space_group": "P4/mmm", "share_of_atoms": 0.5, "formation_energy_eV_per_atom": -0.69, "structure_is_by_analogy": true}, {"formula": "TaNi2Pt", "space_group": "Pmn2_1", "share_of_atoms": 0.5, "formation_energy_eV_per_atom": -0.537, "structure_is_from": "our own calculations"}], "energy_above_that_mixture_meV_per_atom": 85}, "notes_on_the_results": {"notes": ["No lower state came from starting with parallel or opposed spins. The first, coarse run had moments, which died in the relaxation."]}, "run_times": {"relaxation_and_ground_state": ["The learned potential PET-OMat, first guess at the structure, which DFT may not use (8 atoms): 9 s on 4 vCPUs (Intel Xeon).", "r²SCAN single point, 19 runs (8 atoms): from 7 s (320 k-points, light settings) to 51 s (320 k-points, spin-polarised, light settings) on 4 vCPUs, summing to 9.6 min.", "r²SCAN single point, 4 runs (16 atoms, spin-polarised, light settings): from 30 s to 36 s (both of those: 200 k-points) on 16 vCPUs (Intel Xeon), summing to 2.2 min.", "r²SCAN relaxation, 3 runs (8 atoms, 5 steps): from 13 s (800 k-points) to 19 s (320 k-points, spin-polarised) on 16 vCPUs (Intel Xeon), summing to 50 s.", "r²SCAN single point with band energies (8 atoms, 392 k-points, bands at 296 k-points): 12 s on 16 vCPUs (Intel Xeon).", "r²SCAN single point with density of states (8 atoms, 144 k-points, 1,152-point k-mesh for the density of states): 31 s on 4 vCPUs (Intel Xeon).", "r²SCAN+SOC single point with density of states (8 atoms, 144 k-points, 1,152-point k-mesh for the density of states): 34 s on 16 vCPUs (Intel Xeon).", "Together these used 1.7 vCPU-hours."]}}